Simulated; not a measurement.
{"formula": "Mg(H2PO4)2·4H2O", "space_group": "P-1", "property": "effective masses", "method": {"name": "r²SCAN+rVV10 without spin–orbit coupling or phonons, as the bare bands' conductivity masses, averaged over each edge's carriers at 300 K", "program": "The DFT code and BoltzTraP2 26.3.1", "known_error": "We have no test on bands as narrow as its holes', whose masses depend strongly on the functional, and whose real carriers often hop as small polarons, while in our tests the electrons' masses of 12 semiconductors were 8% off HSE06's."}, "notes": ["A carrier's mass is the harmonic mean over directions.", "The distance to the next band is the least at one k-point, among the states within 0.1 eV of the edge.", "A density-of-states mass gives the effective density of states at 300 K, and can lie under the conductivity mass where a band isn't parabolic.", "Values are capped at 50 mₑ. A heavier mass is only rough, and the interpolation's noise can make it far too light.", "Coordinates of k are in the reciprocal axes of the conventional cell.", "The remaining notes are on the crystal's structure and ground state.", "The gap in r²SCAN+rVV10 is typically 20 to 30% too narrow, by our tests."], "structure": {"cell": {"a": 7.491, "b": 7.688, "c": 9.025, "alpha": 67.37, "beta": 85.49, "gamma": 73.72}, "sites": [["Mg", "2i", 0.1446, 0.2314, 0.2952], ["H", "2i", 0.0058, 0.3273, 0.7962], ["H", "2i", 0.1783, 0.7369, 0.8727], ["H", "2i", 0.172, 0.6287, 0.5089], ["H", "2i", 0.2128, 0.8705, 0.0955], ["H", "2i", 0.3227, -0.0072, 0.8537], ["H", "2i", 0.3017, 0.0424, 0.0686], ["H", "2i", 0.3228, 0.4434, 0.3853], ["H", "2i", 0.3369, 0.8287, 0.4341], ["H", "2i", 0.3612, 0.5018, 0.5997], ["H", "2i", 0.4059, 0.4265, 0.2265], ["H", "2i", 0.4734, 0.9604, 0.3763], ["H", "2i", 0.5126, 0.2561, 0.8683], ["P", "2i", 0.0893, 0.0988, 0.6884], ["P", "2i", 0.2397, 0.4345, 0.9152], ["O", "2i", 0.026, 0.7931, 0.2019], ["O", "2i", 0.0368, 0.9083, 0.7403], ["O", "2i", 0.0562, 0.2297, 0.5145], ["O", "2i", 0.0652, 0.5016, 0.8109], ["O", "2i", 0.2537, 0.2616, 0.0716], ["O", "2i", 0.2634, 0.6126, 0.9491], ["O", "2i", 0.3009, 0.0554, 0.7342], ["O", "2i", 0.3061, 0.5857, 0.4928], ["O", "2i", 0.3213, 0.9189, 0.0497], ["O", "2i", 0.3362, 0.3666, 0.317], ["O", "2i", 0.3434, 0.9644, 0.3965], ["O", "2i", 0.4107, 0.3799, 0.8115]], "relaxed_in": "r²SCAN+rVV10", "starting_structure": "a measured one from the Crystallography Open Database"}, "values": {"electron_mass_mₑ": 0.51, "electron_masses_by_direction_mₑ": {"at 25° from the normal to the ac plane": 0.5, "across that direction": 0.51}, "electron_density_of_states_mass_mₑ": 0.5, "effective_density_of_conduction_states_at_300_K_per_cm3": 9e+18, "conduction_bottom_at": "Γ", "distance_to_the_next_conduction_band_eV": 2.19, "hole_mass_mₑ": 17, "hole_masses_by_direction_mₑ": {"at 18° from the normal to the ab plane": 8.7, "at 14° from [111]": 23, "at 16° from [1−10]": "over 50"}, "hole_density_of_states_mass_mₑ": 14, "effective_density_of_valence_states_at_300_K_per_cm3": 1.4e+21, "valence_top_at": "zone-boundary point k = (0.5, 0.5, 0)", "distance_to_the_next_valence_band_eV": 0.01}, "ground_state": {"method": "r²SCAN+rVV10", "program": "dft", "energy_above_hull_meV_per_atom": 0, "magnetic_order": "none"}, "notes_on_the_results": {"notes": ["Holes, whose edge lies at the zone-boundary point k = (0.5, 0.5, 0): 8.71 mₑ at 18° from the normal to the ab plane, 22.9 at 14° from [111] and 62 at 16° from [1−10], with a harmonic mean of 17.2. Their density-of-states mass, with all bands and valleys, is 14.5 mₑ. At the edge's own wavevector, the next band lies 0.10 eV lower. Among the states within 0.1 eV of the edge, that vertical distance falls to about 0.01 eV.", "The remaining notes are on the crystal's structure and ground state.", "Its volume ends 5% smaller than in the measured structure from which it began. The calculation leaves out thermal and zero-point expansion."]}, "run_times": {"this_property": ["r²SCAN+rVV10 single point with band energies, 6 runs (54 atoms, 3×3×3 k-mesh): from 12 s (bands at 1 k-point) to 48 s (bands at 308 k-points) on 16 vCPUs (AMD EPYC), summing to 3.2 min.", "BoltzTraP2, band interpolation and Boltzmann transport (54 atoms, 9 bands, 582 irreducible k-points): 9 s on 4 vCPUs (AMD EPYC).", "Together these used 52 vCPU-minutes."]}}